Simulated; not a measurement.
{"formula": "ZnBe2Se3", "space_group": "Cc", "property": "point defect", "of": {"defect": "N on Se's site", "site": ["Se", "4a", 0.1349, 0.2621, 0.8701]}, "method": {"name": "r²SCAN supercell at one k-point, searched from several starting structures in PBEsol, corrected for its size, and set against HSE06's band edges", "program": "VASP 6.6.1, with our DFT code for the band edges and the permittivity, and pydefect 0.10.1 for the correction", "known_error": "Twenty-four acceptors' levels were 0.26 eV from measured ones on average, and mostly too deep; formation energies were 0.5 eV off for Schottky and Frenkel pairs, nearly all in halides, and a like calculation of neutral oxygen vacancies was 0.8 eV off."}, "notes": ["The remaining notes are on the crystal's structure and ground state.", "The gap in r²SCAN is typically 20 to 30% too narrow, by our tests."], "caution": "Some of these results are doubtful; see the notes after them.", "values": {"host_band_gap_eV": 3.53, "stable_charges": [0, -1], "transition_levels": [{"charges": "0/-1", "above_valence_band_eV": 0.1, "below_conduction_band_eV": 3.43, "kind": "shallow acceptor"}], "formation_energy_with_fermi_level_at_valence_band_top_eV": {"+1": 3.74, "0": 3.0, "-1": 3.1}, "formation_energy_with_fermi_level_in_mid_gap_eV": 1.33, "growth_for_these_energies": {"favours_the_defect": "most", "chemical_potentials_from_elements_at_0_K_eV": {"N": -1.03, "Se": -0.53}, "in_equilibrium_with": ["the phases into which the crystal would decompose, in its place", "N₂ gas at 1000 K and 1 bar", "solid BeSe from the Materials Project", "solid Be₃N₂ from the Materials Project"]}}, "structure": {"cell": {"a": 6.517, "b": 11.322, "c": 6.505, "beta": 109.1}, "sites": [["Zn", "4a", 0, 0.0863, 0], ["Be", "4a", -0.0002, 0.4167, 0.0014], ["Be", "4a", 0.002, 0.2543, 0.502], ["Se", "4a", 0.1047, 0.4183, 0.3682], ["Se", "4a", 0.1349, 0.2621, 0.8701], ["Se", "4a", 0.1394, 0.0951, 0.3934]], "relaxed_in": "r²SCAN", "starting_structure": "a calculated one from the Alexandria database"}, "ground_state": {"method": "r²SCAN", "program": "our DFT code", "energy_above_hull_meV_per_atom": 14, "magnetic_order": "none"}, "notes_on_the_results": {"notes": ["Charges from +1 to −1 were calculated, in a supercell of 48 atoms whose images lie 9.9 Å apart. There, at one mean-value k-point, away from Γ, VASP relaxed eleven defect structures with PBEsol, and then, with r²SCAN, the best at each charge that the defect held. A relaxation stops, often at its first step in the second functional, once it is predicted to gain under 4 meV more in the first or 8 meV in the second, and that gain is counted. One that runs out of steps may have up to 50 meV left. The size correction (after Kumagai and Oba) uses a static permittivity of 8.2 to 8.3 by axis. Of three sites it is on the one that is lowest at a charge of −1, by 0.00 and 0.03 eV in PBEsol. Its other charges were started only there, and on another site its levels may differ.", "Aligned by the mean electrostatic potential, HSE06's valence-band top lies 0.33 eV below r²SCAN's, and its conduction-band bottom 0.08 eV above r²SCAN's, whose gap is 3.12 eV with the supercell's settings. Unless it is said below, a deep level stays put while those edges move, so its depth changes by that edge's shift.", "The level (0/−1) is shallow: no deeper state of its hole was found by a search that began in PBEsol, and a hydrogen-like model with a calculated band mass of 0.51 free-electron masses binds it by roughly 0.1 eV. No positive state was found to be stable in the gap (though the crossing (+1/−1) lies only 0.32 eV inside the valence band).", "At a charge of −1, it has 3 Be at 1.69 Å and 1 Zn at 2.03 Å, where Se had 3 Be at 2.26 Å and 1 Zn at 2.44 Å.", "At a charge of +1 it or the atoms near it can rearrange, but the best such structure that was found misses being stable by 0.74 eV where it comes nearest: it has 3 Be at 1.73 to 1.76 Å and 1 Se at 2.06 Å, where Se had 3 Be at 2.26 Å and 1 Zn at 2.44 Å (of which 1 Zn is now 3.66 Å away), and lies 0.7 Å off the site, and one Se atom has moved 0.9 Å towards the defect's site.", "These energies put the crystal 14 meV per atom above its competing phases of other formulas, which is within the functional's error, so it is taken as level with them, which narrows the chemical potentials' range or fixes them.", "N₂ is taken as no richer than at 1000 K and 1 bar, and all else is at 0 K. With the Fermi level less than 0.43 eV below the conduction-band bottom its energy is below zero, so it would form until it had pushed the Fermi level back.", "Only the nearest neighbours are listed, so longer bonds may be left out. HSE06 often makes so wide a gap too narrow, by a few tenths of an eV or, in the widest, by over 2 eV, so levels may lie further from one edge or both than is given, and one just inside the true gap may be missed. The edges' error also passes into the formation energies of charged states, and of those with a shallow or localised carrier."]}, "run_times": {"this_property": ["Our DFT code, r²SCAN single point (12 atoms, 36 k-points): 9 s on 4 vCPUs (Intel Xeon 6975P-C).", "Our DFT code, HSE06 single point with band energies (12 atoms, 3×3×3 k-mesh, bands at 3 k-points): 64 s on 16 vCPUs (Intel Xeon Platinum 8488C).", "Our DFT code, r²SCAN single point with band energies (12 atoms, 100 k-points, bands at 4 k-points): 15 s on 4 vCPUs (AMD EPYC 9R14).", "Our DFT code, r²SCAN DFPT Γ-point phonons, permittivity and Born charges with their ground state (12 atoms, 36 k-points, further k-points of its own for the field's response): 31 s on 16 vCPUs (AMD EPYC).", "pydefect, finite-size charge corrections, 10 runs: 2 to 3 s each on 4 vCPUs, summing to 21 s.", "Its runs, timed or not, include those on the perfect crystal, and any on an element, but not those behind its hull of competing phases."]}}